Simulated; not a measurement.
{"formula": "PdSbTe", "space_group": "P2_1/c", "property": "plasma frequency and Fermi velocity", "method": {"name": "r²SCAN+rVV10", "program": "The DFT code and BoltzTraP2 26.3.1", "known_error": "In our tests on 28 metals, its plasma frequencies missed the measured ones by 13% in the median and were mostly too high, most of all in the magnets Fe and FeSn, at 1.7 and 2.6 times the measured."}, "notes": ["BoltzTraP2 interpolated the bands from 1488 irreducible k-points. The sums over the Fermi surface are at 300 K, without spin–orbit coupling. The plasma frequency is Drude's, unscreened. All electrons are taken to have one mean free path λ, which isn't calculated. Correlations that make electrons heavier are left out."], "caution": "The crystal's structure or ground state is in some doubt; see the notes after the results.", "values": {"plasma_frequency_eV": 3.79, "rms_fermi_velocity_1e5_m_per_s": 5.37, "resistivity_times_mean_free_path_1e-16_ohm_m2": 19.7, "lowest_plasma_frequency_eV": 3.14, "highest_plasma_frequency_eV": 4.31, "resistivity_times_mean_free_path_along_best_axis_1e-16_ohm_m2": 15.8, "resistivity_times_mean_free_path_along_worst_axis_1e-16_ohm_m2": 28.1}, "structure": {"cell": {"a": 6.849, "b": 6.569, "c": 6.814, "beta": 104.88}, "sites": [["Pd", "4e", 0.2468, 0.005, 0.2535], ["Sb", "4e", 0.1365, 0.1313, 0.8636], ["Te", "4e", 0.3535, 0.629, 0.1507]], "relaxed_in": "r²SCAN+rVV10", "starting_structure": "a calculated one from the Alexandria database"}, "ground_state": {"method": "r²SCAN+rVV10", "program": "dft", "energy_above_hull_meV_per_atom": 22, "magnetic_order": "none"}, "notes_on_the_results": {"notes": ["The plasma frequency is 4.31 eV along b, 3.83 at 2° from [10−1] and 3.14 at 3° from [101], with a root mean square of 3.79. On their own k-mesh, these sums have 0.47 states per eV and atom at the Fermi level.", "The resistivity times λ is 15.8 × 10⁻¹⁶ Ω m² along b, 18.7 at 2° from [10−1] and 28.1 at 3° from [101], with a harmonic mean of 19.7.", "The remaining notes are on the crystal's structure and ground state.", "The crystal lies 22 meV per atom above another structure of this formula, a measured one (COD 9012265) in space group P2_13."]}, "run_times": {"this_property": ["r²SCAN+rVV10 single point with band energies, 8 runs (12 atoms, 144 k-points): from 16 s (bands at 200 k-points) to 1.7 min (bands at 320 k-points) on 16 vCPUs, summing to 6.6 min.", "BoltzTraP2, band interpolation and Boltzmann transport, 4 runs (12 atoms, 6 bands): from 3 s (75 irreducible k-points) to 9 s (1,488 irreducible k-points) on 4 vCPUs (AMD EPYC), summing to 20 s.", "Together these used 1.8 vCPU-hours."]}}